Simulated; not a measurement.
{"formula": "PdGa6Ge2", "space_group": "P-62m", "property": "plasma frequency and Fermi velocity", "method": {"name": "r²SCAN", "program": "The DFT code and BoltzTraP2 26.3.1", "known_error": "In our tests on 28 metals, its plasma frequencies missed the measured ones by 13% in the median and were mostly too high, most of all in the magnets Fe and FeSn, at 1.7 and 2.6 times the measured."}, "notes": ["BoltzTraP2 interpolated the bands from 680 irreducible k-points. The sums over the Fermi surface are at 300 K, without spin–orbit coupling. The plasma frequency is Drude's, unscreened. All electrons are taken to have one mean free path λ, which isn't calculated. Correlations that make electrons heavier are left out."], "values": {"plasma_frequency_eV": 6.09, "rms_fermi_velocity_1e5_m_per_s": 8.35, "resistivity_times_mean_free_path_1e-16_ohm_m2": 11.9, "lowest_plasma_frequency_eV": 5.68, "highest_plasma_frequency_eV": 6.83, "resistivity_times_mean_free_path_along_best_axis_1e-16_ohm_m2": 10.4, "resistivity_times_mean_free_path_along_worst_axis_1e-16_ohm_m2": 12.9}, "structure": {"cell": {"a": 6.85, "c": 3.925}, "sites": [["Pd", "1a", 0, 0, 0], ["Ga", "3f", 0.383, 0, 0], ["Ga", "3g", 0.7446, 0, 0.5], ["Ge", "2d", "1/3", "2/3", 0.5]], "relaxed_in": "r²SCAN", "starting_structure": "a calculated one from the Open Quantum Materials Database"}, "ground_state": {"method": "r²SCAN", "program": "dft", "energy_above_hull_meV_per_atom": 147, "magnetic_order": "none"}, "notes_on_the_results": {"notes": ["The plasma frequency is 5.68 eV in the ab plane and 6.83 along c, with a root mean square of 6.09. On their own k-mesh, these sums have 0.36 states per eV and atom at the Fermi level.", "The resistivity times λ is 12.9 × 10⁻¹⁶ Ω m² in the ab plane and 10.4 along c, with a harmonic mean of 11.9."]}, "run_times": {"this_property": ["r²SCAN single point with band energies, 2 runs (9 atoms, 360 k-points): 17 s (bands at 56 k-points) and 26 s (bands at 126 k-points) on 4 vCPUs (AMD EPYC).", "r²SCAN single point with band energies, 5 runs (9 atoms, 360 k-points): from 12 s (bands at 288 k-points) to 27 s (bands at 680 k-points) on 16 vCPUs (AMD EPYC), summing to 1.8 min.", "BoltzTraP2, band interpolation and Boltzmann transport, 4 runs (9 atoms): from 16 s (8 bands, 56 irreducible k-points) to 29 s (8 bands, 680 irreducible k-points) on 4 vCPUs (Intel Xeon), summing to 80 s.", "Together these used 36 vCPU-minutes."]}}